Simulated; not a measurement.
{"formula": "C16H13ClO3", "space_group": "P-1", "property": "spin–orbit splittings at the band edges", "method": {"name": "r²SCAN with spin–orbit coupling", "program": "dft", "known_error": "In our tests on 11 semiconductors with no atom heavier than tellurium, r²SCAN's split-off energies were typically 5% under the measured ones (in Carrier and Wei, arXiv:cond-mat/0403409), while its gaps are usually too narrow, and its spin splittings have had only one test against measurement (Sakano et al., arXiv:1205.3005)."}, "notes": ["The bands, and so the gap, were made self-consistent with spin–orbit coupling, with no atom moved.", "The crystal has an inversion, which with time reversal keeps every level twofold, so no band's spins are split.", "Coordinates of k are in the reciprocal axes of the conventional cell.", "The remaining notes are on the crystal's structure and ground state.", "In a crystal of molecules, the gap in r²SCAN+rVV10 was typically 35 to 45% narrower than by G₀W₀ in our tests."], "structure": {"cell": {"a": 4.834, "b": 11.798, "c": 11.91, "alpha": 108.39, "beta": 95.71, "gamma": 91.3}, "sites": [["C", "2i", 0.0054, 0.4226, 0.3207], ["C", "2i", 0.0033, 0.7026, 0.7092], ["C", "2i", 0.0408, 0.9082, 0.1023], ["C", "2i", 0.0469, 0.9164, 0.3387], ["C", "2i", 0.1385, 0.1626, 0.7493], ["C", "2i", 0.1443, 0.1669, 0.8678], ["C", "2i", 0.1903, 0.5246, 0.7365], ["C", "2i", 0.2006, 0.7737, 0.7958], ["C", "2i", 0.2055, 0.3723, 0.0159], ["C", "2i", 0.2236, 0.9929, 0.307], ["C", "2i", 0.2247, 0.9891, 0.1894], ["C", "2i", 0.2396, 0.6084, 0.4336], ["C", "2i", 0.34, 0.2555, 0.9612], ["C", "2i", 0.3901, 0.5964, 0.8261], ["C", "2i", 0.392, 0.7214, 0.8572], ["C", "2i", 0.3981, 0.4586, 0.1143], ["H", "2i", 0.0393, 0.9044, 0.0102], ["H", "2i", 0.019, 0.3543, 0.0544], ["H", "2i", 0.0502, 0.9199, 0.4307], ["H", "2i", 0.0506, 0.6496, 0.4671], ["H", "2i", 0.1522, 0.2573, 0.336], ["H", "2i", 0.1367, 0.4129, 0.9482], ["H", "2i", 0.1941, 0.4286, 0.7164], ["H", "2i", 0.2019, 0.8702, 0.8196], ["H", "2i", 0.2836, 0.2206, 0.7255], ["H", "2i", 0.2829, 0.6323, 0.3552], ["H", "2i", 0.3626, 0.0494, 0.1658], ["H", "2i", 0.4133, 0.6378, 0.5034], ["H", "2i", 0.5261, 0.2735, 0.9226], ["O", "2i", 0.2122, 0.4819, 0.4058], ["O", "2i", 0.3728, 0.5669, 0.1445], ["O", "2i", 0.4296, 0.204, 0.0532], ["Cl", "2i", 0.4423, 0.0991, 0.4173]], "relaxed_in": "r²SCAN+rVV10", "starting_structure": "a measured one from the Crystallography Open Database"}, "values": {"r²SCAN_gap_without_the_coupling_eV": 2.5, "r²SCAN_gap_with_the_coupling_eV": 2.5, "valence_top_at": "zone-boundary point k = (0.5, 0, −0.5)", "conduction_bottom_at": "Γ", "valence_spin_splitting_meV": 0, "valence_spin_splitting_coefficient_α_eV_Å": 0, "conduction_spin_splitting_meV": 0, "conduction_spin_splitting_coefficient_α_eV_Å": 0}, "ground_state": {"method": "r²SCAN+rVV10", "program": "dft", "energy_above_hull_meV_per_atom": 232, "magnetic_order": "none"}, "notes_on_the_results": {"notes": ["Without the coupling, neither edge is a threefold level that lies clear of the other bands, so no split-off energy is given.", "The remaining notes are on the crystal's structure and ground state.", "Its volume ends 8% smaller than in the measured structure from which it began. The calculation leaves out thermal and zero-point expansion."]}, "run_times": {"this_property": ["r²SCAN single point, 2 runs (66 atoms): 6 s (16 k-points) and 17 s (72 k-points) on 16 vCPUs (AMD EPYC).", "r²SCAN single point with band energies, 2 runs (66 atoms, 16 k-points): 18 s (bands at 39 k-points) and 21 s (bands at 86 k-points) on 16 vCPUs (AMD EPYC).", "r²SCAN+SOC single point with band energies (66 atoms, 16 k-points, with a search for the band edges over many further k-points): 26 s on 16 vCPUs (AMD EPYC).", "Together these used 23 vCPU-minutes."]}}